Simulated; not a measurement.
{"formula": "Rb2SrNp2O7", "space_group": "I4/mmm", "property": "band gap", "method": {"name": "HSE06, without phonons or spin–orbit coupling", "program": "dft", "known_error": "We have no test on such magnets, and in our tests on four magnetic dioxides of actinides HSE06 missed the measured gap by 0.3 eV on average."}, "notes": ["HSE06 with spin–orbit coupling isn't set up here for magnets.", "Spin–orbit coupling, which is left out, splits a partly filled f shell, and may change this gap markedly.", "Coordinates of k are in the reciprocal axes of the conventional cell.", "The remaining notes are on the crystal's structure and ground state.", "A partly filled 5f shell has several states in r²SCAN, and a calculation can end in one that is up to 0.1 eV per atom above the lowest, with another gap and another ranking of the magnetic orders.", "The ground state's moments on neptunium are the spins alone, without the orbital moments that spin–orbit coupling brings. The real moments on neptunium, and their order, may be quite different, or they may vanish.", "r²SCAN puts the filled 5f levels of neptunium too high and the empty ones too low, so the real gap may be much wider than r²SCAN's, as it was by 1.5 to 2 eV in our tests of three dioxides.", "r²SCAN can choose the wrong magnetic order, or give one to a crystal that really has none."], "structure": {"cell": {"a": 4.338, "c": 22.411}, "sites": [["Rb", "4e", 0, 0, 0.1907], ["Sr", "2a", 0, 0, 0], ["Np", "4e", 0, 0, 0.4057], ["O", "2b", 0, 0, 0.5], ["O", "4e", 0, 0, 0.3182], ["O", "8g", 0, 0.5, 0.0826]], "relaxed_in": "r²SCAN", "starting_structure": "a calculated one from the Alexandria database"}, "values": {"band_gap_eV": 2.4, "gap_type": "indirect", "valence_top_at": "zone-boundary point k = (0, 0, 1)", "conduction_bottom_at": "zone-boundary point k = (0.5, 0.5, 0)", "least_direct_gap_eV": 3.1, "least_direct_gap_at": "zone-boundary point k = (0, 0, 1)", "band_gap_with_spin_orbit_eV": null}, "ground_state": {"method": "r²SCAN", "program": "dft", "energy_above_hull_meV_per_atom": 52, "band_gap_eV": 0.14, "band_gap_with_spin_orbit_eV": 0.0, "magnetic_order": "antiferromagnetic"}, "run_times": {"this_property": ["HSE06 single point with band energies, 2 runs (12 atoms, 49 k-points, bands at 5 k-points, spin-polarised): 2.9 to 3.0 min each on 16 vCPUs.", "PBEsol+U single point, 2 runs (12 atoms, 25 k-points, spin-polarised): 19 to 20 s each on 4 vCPUs (Intel Xeon).", "PBEsol+U search for the lowest filling of the orbitals (12 atoms, 25 k-points, spin-polarised, light settings): 45 s on 4 vCPUs (Intel Xeon).", "Together these used 1.7 vCPU-hours."]}}